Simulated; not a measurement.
{"formula": "La6Ag2In", "space_group": "Immm", "property": "orbital make-up of the electronic states", "method": {"name": "r²SCAN, with Löwdin's projections of the states", "program": "our DFT code", "known_error": "In our tests on 61 crystals, our DFT code and VASP agreed within 0.05 eV on a centre and 1 point on a share nine times in ten, but another choice of orbitals often changes a share by 10 to 60% of itself, and typically moves a centre by 0.1 eV, or by 0.3 for an early metal's d and 0.7 for a metal's p."}, "notes": ["Our DFT code projects the states on free atoms' orbitals, made orthogonal by Löwdin's method, and our own script averages over energy, so counts and shares are approximate.", "A shell's centre is the mean energy of the middle 80% of its filled states, over all its element's atoms, and its marks are the means around their 10% and 90% points. Its count includes its share of the bonds, so a formally empty shell has one too.", "Energies are from the Fermi level, and states are counted down to −12 eV, or −17 for La 5d, In 5s and In 5p. A shell may have gaps between its marks, so its centre is a mean and needn't be a level. Weight in a distant band can pull a mark far out, and the centre too.", "Densities of states are of both spins, and are converged to about 5%, except beside narrow peaks and in dips. Those at the Fermi level are averaged over about 0.1 eV, so beside a steep edge they take in its tail.", "The rest of the states lies in shells that aren't named, such as most elements' outer s, or in no orbital, as between the atoms. Most metals' empty p shells aren't projected on, so their neighbours' counts and shares take in part of that weight.", "The d shell of La is wide enough to take in part of the neighbours' states, so its weight in the filled states and at the Fermi level can be too high.", "The f shell of La is empty in the free atom, so its count is mixed in from other states, and its weight in the filled states and at the Fermi level depends much on the projection.", "These states are calculated without spin–orbit coupling, which would split In 5p."], "structure": {"cell": {"a": 10.298, "b": 10.579, "c": 10.752}, "sites": [["La", "8l", 0, 0.3007, 0.2442], ["La", "8m", 0.2204, 0, 0.1778], ["La", "8n", 0.2726, 0.3176, 0], ["Ag", "4g", 0, 0.1382, 0], ["Ag", "4i", 0, 0, 0.3712], ["In", "2b", 0, 0.5, 0.5], ["In", "2d", 0.5, 0, 0.5]], "relaxed_in": "r²SCAN", "starting_structure": "a calculated one from the Alexandria database"}, "values": {"filled_shells": {"La 5d": {"electrons_per_atom": 2.2, "centre_eV": -1.16, "lower_mark_eV": -3.8, "upper_mark_eV": -0.2}, "La 4f": {"electrons_per_atom": 0.1, "centre_eV": -0.93, "lower_mark_eV": -4.1, "upper_mark_eV": -0.1}, "Ag 4d": {"electrons_per_atom": 9.7, "centre_eV": -5.26, "lower_mark_eV": -5.7, "upper_mark_eV": -4.9}, "In 5s": {"electrons_per_atom": 1.2, "centre_eV": -5.4, "lower_mark_eV": -5.8, "upper_mark_eV": -3.9}, "In 5p": {"electrons_per_atom": 2.2, "centre_eV": -1.4, "lower_mark_eV": -2.3, "upper_mark_eV": -0.5}}, "states_at_the_fermi_level_per_eV_per_atom": 1.24, "mean_states_per_eV_per_atom_in_ranges_from_the_fermi_level": {"−1.5 to 0 eV": 0.93, "−0.3 to 0 eV": 1.2, "0 to 0.3 eV": 1.35, "0 to 1.5 eV": 1.69}, "shares_at_the_fermi_level_percent": {"La 5d": 74, "La 4f": 7, "In 5p": 4, "Ag 4d": 1, "the rest": 13}, "states_at_the_fermi_level_per_eV_per_atom_of_its_element": {"La 5d": 1.38, "La 4f": 0.13, "Ag 4d": 0.074, "In 5s": 0.044, "In 5p": 0.47}}, "ground_state": {"method": "r²SCAN", "program": "our DFT code", "energy_above_hull_meV_per_atom": 53, "magnetic_order": "none"}, "notes_on_the_results": {"notes": ["Within 1.5 eV of the Fermi level the density of states, per eV and atom and averaged over about 0.1 eV, is highest (3.32) at the upper end of that range. Within 1.5 eV of the Fermi level it is lowest (0.73) at −1.40 eV."]}, "run_times": {"this_property": ["Our DFT code, r²SCAN single point with density of states (18 atoms, 5×5×5 k-mesh, 9×9×9 k-mesh for the density of states): 2.4 min on 16 vCPUs (Intel Xeon)."]}}